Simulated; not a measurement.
{"formula": "VOF2", "space_group": "P1", "property": "surface energy and band edges", "of": {"face": "(0 1 0)", "terminations": ["2 O, with VF at 0.29 Å beneath it as cut", "F, with F at 0.13 Å and V2OF at 0.48 Å beneath it as cut"]}, "method": {"name": "r²SCAN+U (U = 1 eV on V) on a slab, with HSE06 for the band edges that are marked so", "program": "dft", "known_error": "Magnets with a gap are untested, and on ten faces of other crystals ionisation energies were on average 0.8 eV too low in r²SCAN and 0.4 eV off in HSE06, and up to 1.7 and 1.1 too low. No slab in those tests had a U."}, "notes": ["The slab was started in the crystal's magnetic order, and no other was tried at the face.", "The band edges are the crystal's own, and leave out the face's states in the gap, which either side may hold.", "The moments are sizes, for each element's outermost atoms, however deep those lie. Each is within a sphere whose radius is about 0.4 of its atom's shortest bond, so a change in that bond at the face changes the value by that alone.", "The cut breaks 7.4 V–F (1.91 to 2.07 Å) and 4.5 V–O (1.91 to 2.08 Å) bonds per nm², for the two new faces together.", "The slab's two sides differ, so its energy and stress are their means, and any pair of numbers is in the order of the terminations.", "The slab is bare and stoichiometric. A learned potential (PET-OMat) chose its cut and starting positions, from which r²SCAN+U relaxed it, with its middle held. A reconstruction may have been missed.", "The remaining notes are on the crystal's structure and ground state.", "In our tests on five chlorides and bromides, the gap in r²SCAN with a U was up to 1.5 eV too narrow. We have tested no fluoride, whose gap may be several eV too narrow.", "r²SCAN+U can choose the wrong magnetic order, or give one to a crystal that really has none."], "caution": "Some of these results are doubtful; see the notes after them.", "structure": {"cell": {"a": 5.136, "b": 5.128, "c": 13.11, "alpha": 90.09, "beta": 90.34, "gamma": 119.9}, "sites": [["V", "1a", 0, 0, 0], ["V", "1a", 0.0142, -0.0019, 0.4939], ["V", "1a", 0.3268, 0.7071, 0.3278], ["V", "1a", 0.3669, 0.6686, 0.8375], ["V", "1a", 0.628, 0.327, 0.1631], ["V", "1a", 0.7344, 0.3616, 0.6661], ["O", "1a", -0.0092, 0.5724, 0.7501], ["O", "1a", 0.0774, 0.7757, 0.4196], ["O", "1a", 0.3488, 0.2581, 0.0862], ["O", "1a", 0.411, -0.0044, 0.2524], ["O", "1a", 0.6521, 0.7494, 0.914], ["O", "1a", 0.9156, 0.2686, 0.5856], ["F", "1a", 0.0665, 0.3317, 0.9157], ["F", "1a", 0.2543, 0.9297, 0.9134], ["F", "1a", 0.2509, 0.3582, 0.4174], ["F", "1a", 0.3376, 0.106, 0.5858], ["F", "1a", 0.4108, 0.4056, 0.7472], ["F", "1a", 0.5805, -0.0019, 0.7422], ["F", "1a", 0.5965, 0.5976, 0.2565], ["F", "1a", 0.6553, 0.9356, 0.4223], ["F", "1a", 0.7469, 0.0758, 0.0867], ["F", "1a", 0.7469, 0.6807, 0.5886], ["F", "1a", 0.9349, 0.6725, 0.0865], ["F", "1a", 0.9933, 0.4112, 0.2503]], "relaxed_in": "r²SCAN+U (U = 1 eV on V)", "starting_structure": "a calculated one from the Materials Project", "slab": {"atoms": 120, "thickness_A": 22.2, "surface_cell": {"a": 5.14, "b": 13.11, "gamma": 89.7}}}, "values": {"mean_surface_energy_J_per_m2": 0.64, "ionisation_energy_eV": [7.83, 7.15], "electron_affinity_eV": [6.52, 5.83], "ionisation_energy_hse06_eV": [8.55, 7.88], "electron_affinity_hse06_eV": [6.14, 5.47], "filled_surface_states_above_valence_top_eV": 0.35, "mean_tensile_surface_stress_averaged_over_directions_N_per_m": -0.3, "outer_atoms_move_out_from_slab_middle_A": [{"O": {"least": 0.66, "greatest": 0.87}}, {"F": 0.9}], "moment_within_spheres_of_topmost_atoms_μB": [{"V": 0.71}, {"V": 0.73}], "their_moment_within_spheres_in_the_crystal_μB": [{"V": 0.8}, {"V": {"least": 0.82, "greatest": 1.38}}]}, "ground_state": {"method": "r²SCAN+U", "program": "dft", "energy_above_hull_meV_per_atom": 26, "magnetic_order": "ferromagnetic", "kind_of_order_is_decided_in_this_method": false}, "notes_on_the_results": {"notes": ["Relaxing moves F atoms by up to 1.6 Å, so the values are of a face that has rearranged, and may no longer end as it was cut.", "In HSE06 the crystal and the slab may have their open shells in different states, so its band edges are less sure.", "The surface stress isn't converged with thickness: a thinner slab gives -0.5 N/m.", "In the slab's middle, the orbitals that have a U started from the crystal's own filling. Near its faces they went on from a thinner slab's, which had started from that too. The free atoms were slightly shaken. Some or all of the outer V ions ended in another filling than the crystal's. The outer ions' other fillings weren't searched, and one may lie lower.", "Another cut of this face, which the learned potential puts about as low or lower, wasn't calculated to the end or failed a check.", "The remaining notes are on the crystal's structure and ground state.", "The crystal lies 26 meV per atom above another structure of this formula, one from our own calculations in space group Cc.", "The magnetic order is undecided, since the lowest states are too close to rank with confidence."]}, "run_times": {"this_property": ["The learned potential PET-OMat, first guess at the structure, which DFT may not use (24 atoms): 13 s on 4 vCPUs (AMD EPYC).", "The learned potential PET-OMat, screening and relaxations of candidate slabs, 3 runs (at most 96 atoms): from 1.8 min (1 face) to 13 min (16 faces) on 16 vCPUs, summing to 21 min.", "r²SCAN+U single point, 21 runs (spin-polarised): from 22 s (24 atoms, 48 k-points) to 14 min (120 atoms, 8 k-points, cell with vacuum) on 16 vCPUs, summing to 96 min.", "r²SCAN+U single point, 5 runs (120 atoms, spin-polarised, cell with vacuum): from 6.1 min (8 k-points) to 74 min (55 k-points) on 32 vCPUs, summing to 2.7 h.", "r²SCAN+U relaxation in a fixed cell, 12 runs (spin-polarised): from 30 s (24 atoms, 48 k-points, 7 steps) to 24 min (72 atoms, 24 k-points, cell with vacuum, 8 steps) on 16 vCPUs, summing to 2.0 h.", "r²SCAN+U single point with band energies, 3 runs (spin-polarised): from 19 s (24 atoms, 24 k-points, bands at 1 k-point) to 16 min (120 atoms, 18 k-points, bands at 22 k-points, cell with vacuum) on 16 vCPUs (Intel Xeon), summing to 29 min.", "HSE06 single point with band energies (24 atoms, 24 k-points, bands at 2 k-points, spin-polarised): 1.9 min on 16 vCPUs (Intel Xeon).", "HSE06 single point, 2 runs (72 atoms, 8 k-points, spin-polarised, cell with vacuum): 5.0 to 5.1 h each on 32 vCPUs (Intel Xeon).", "Together these used 478 vCPU-hours.", "These runs were for 5 cuts of its faces together."]}}